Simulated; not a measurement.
{"material": "amorphous Si₆₃Y₃₇ oxide", "family": "silicate glasses and oxynitrides", "design": {"base": "Si", "second": "Y", "second_percent": 37, "third": null, "third_percent": 0, "fourth": null, "fourth_percent": 0, "nitrogen": 0}, "nominal_atomic_percent": {"O": 64.48, "Si": 22.38, "Y": 13.14}, "method": "One cell of this glass, which learned potentials quenched from the melt and DFT then relaxed. One cell's values scatter about the glass's. Springs kept the hot anions from pairing. So fast a quench leaves more disorder than a real glass has, and the composition may really crystallise or unmix. VASP then calculated the cells in r²SCAN+rVV10 at one k-point, without spin. A cell counts as relaxed if no force is over 0.15 eV/Å. A learned potential proposes how the ions follow a strain or a field, and directions in which it slides are pinned. That can leave one cell's modulus a fifth too high. The moduli are Voigt's averages, an upper bound. Neighbours are counted within 1.32 times the cation's usual distance to its three nearest anions, and their means are over the cations. The mean bond length averages each kind of bond's median. The formation energy is from the elements' crystals and molecules, whose runs had their own cutoff and k-meshes, with no correction. The electrons' responses are plain r²SCAN's. The spectrum is of independent electrons on a finer mesh, with the empty bands raised by HSE06's shift. Tauc's line is fitted where α is 30,000 to 200,000 per cm, and no gap is given where it ends well below the cells' lowest transitions. The index is at 633 nm, from ε∞ in a finite field, with that spectrum's dispersion.", "check_against_measurements": {"summary": "Against measurements on dense films and bulk glasses of oxides and oxynitrides, this method's mean error, and its root-mean-square error in a change, were: density 1% low and 5% (45 cases); Young's modulus 18% low and 21% (29 cases); index 1% high and 3% (34 cases); dielectric constant κ 3% low and 37% (76 cases); Tauc gap 13% low and 23% (31 cases, and 1 with no value). Over amorphous materials of all sorts, they were 1% high and 2% for 50 bond lengths, and 1% high and 13% for 53 coordination numbers. No formation energy or thermal conductivity was compared.", "properties": {"density": {"bar": "met", "least_change_taken_as_resolved": "12%"}, "Young's modulus": {"bar": "missed, with an error in a change of 21% (23% among films), against a bar of 11% and 64% for predicting no change", "least_change_taken_as_resolved": "26%"}, "refractive index": {"bar": "missed, with an error in a change of 4.1% among films, against a bar of 3.5% and 19% for predicting no change", "least_change_taken_as_resolved": "7%"}, "dielectric constant κ": {"bar": "missed, with an error in a change of 37% (45% among films), against a bar of 15% and 90% for predicting no change", "least_change_taken_as_resolved": "57%"}, "Tauc gap": {"bar": "missed, with an error in a change of 23%, against a bar of 9% and 39% for predicting no change", "least_change_taken_as_resolved": "26%"}, "mean bond length": {"bar": "missed, with an error in a change of 2.7% among films, against a bar of 2% and 22% for predicting no change", "least_change_taken_as_resolved": "4%"}, "mean coordination number": {"bar": "missed, with an error in a change of 13% (15% among films), against a bar of 10% and 69% for predicting no change", "least_change_taken_as_resolved": "17%"}}}, "atoms_in_the_cell": {"O": 65, "Si": 22, "Y": 14}, "density_g_per_cm3": 3.408, "youngs_modulus_gpa": 77.958, "mean_coordination": 4.972, "mean_bond_length_angstrom": 1.98, "formation_energy_ev_per_atom": -3.308, "static_dielectric_constant": 8.448, "refractive_index": 1.668, "tauc_gap_ev": 6.468, "bulk_modulus_gpa": 64.31, "shear_modulus_gpa": 30.031, "electronic_dielectric_constant": 2.736, "hse06_gap_between_levels_at_gamma_ev": 6.03, "failures": [], "structure_from_the_learned_potential": {"cubic_cell_side_angstrom": 11.255, "positions_angstrom": {"O": [[2.619, 3.77, 0.692], [2.981, 2.934, 9.256], [9.689, 0.663, 4.95], [4.931, 8.555, 4.782], [1.203, 7.365, 6.104], [4.433, 3.88, 3.92], [4.263, 5.649, 5.75], [10.811, 2.926, 3.657], [5.861, 0.085, 0.306], [7.999, 0.97, 7.224], [0.901, 4.408, 10.201], [7.559, 9.288, 11.095], [8.479, 0.834, 2.805], [6.1, 10.585, 3.426], [0.659, 1.508, 5.683], [3.677, 1.68, 5.304], [7.988, 7.677, 4.385], [10.486, 8.922, 6.808], [6.766, 10.957, 9.165], [2.167, 2.293, 2.545], [3.214, 0.388, 7.711], [7.419, 9.745, 6.866], [8.952, 5.477, 5.427], [3.397, 8.933, 7.955], [10.354, 2.143, 0.687], [3.47, 10.489, 9.993], [3.455, 10.453, 3.39], [2.345, 5.894, 7.889], [7.841, 6.714, 9.132], [0.92, 9.981, 5.286], [6.503, 5.509, 4.365], [9.087, 9.797, 3.565], [4.414, 1.622, 2.741], [6.257, 1.952, 4.469], [5.135, 3.22, 1.126], [5.2, 7.133, 0.264], [6.301, 4.736, 7.901], [3.424, 1.364, 0.396], [9.122, 4.568, 7.891], [0.376, 7.556, 1.571], [6.996, 5.041, 0.024], [9.685, 3.003, 6.047], [5.285, 7.059, 8.43], [8.979, 2.959, 9.889], [11.104, 6.617, 8.379], [10.681, 7.898, 4.29], [9.413, 10.461, 8.591], [1.097, 10.281, 8.516], [1.775, 9.755, 1.121], [9.809, 7.191, 10.863], [1.344, 8.09, 10.343], [6.127, 2.793, 9.992], [10.405, 5.203, 1.089], [11.218, 0.112, 2.834], [8.417, 0.545, 11.033], [4.445, 6.245, 2.904], [3.625, 5.182, 9.965], [5.056, 2.195, 7.5], [2.864, 7.314, 0.967], [9.128, 7.432, 2.11], [0.156, 4.956, 6.463], [4.771, 8.758, 2.142], [5.269, 11.023, 6.238], [7.658, 2.722, 0.874], [7.0, 6.908, 6.597]], "Si": [[4.365, 7.247, 1.633], [9.83, 4.578, 6.456], [4.722, 2.332, 4.185], [7.939, 10.779, 7.998], [2.721, 10.263, 8.56], [1.533, 8.257, 0.7], [4.819, 9.596, 3.594], [6.698, 6.291, 8.108], [4.861, 5.423, 4.292], [7.605, 6.338, 5.191], [8.945, 2.075, 11.252], [6.401, 3.592, 0.144], [7.181, 10.774, 10.766], [3.488, 2.552, 1.515], [9.271, 8.192, 3.572], [0.93, 6.208, 7.217], [0.227, 8.532, 5.575], [2.474, 4.076, 10.315], [4.345, 0.993, 6.666], [10.298, 6.795, 1.122], [10.583, 2.151, 5.0], [9.741, 0.032, 3.339]], "Y": [[0.389, 3.395, 1.717], [7.532, 2.932, 8.223], [7.296, 0.08, 5.156], [10.142, 5.056, 9.836], [1.78, 0.481, 3.924], [10.707, 8.606, 9.125], [7.392, 7.16, 11.211], [5.343, 8.737, 6.808], [4.073, 4.522, 7.701], [3.688, 10.575, 1.0], [11.026, 11.064, 6.923], [6.551, 1.235, 2.14], [3.435, 7.257, 9.683], [4.431, 1.365, 9.687]]}}, "structure_relaxed_by_dft": {"cubic_cell_side_angstrom": 11.225, "positions_angstrom": {"O": [[2.574, 3.756, 0.669], [2.943, 2.908, 9.215], [9.711, 0.638, 4.943], [4.942, 8.51, 4.77], [1.194, 7.354, 6.096], [4.453, 3.869, 3.933], [4.269, 5.641, 5.762], [10.814, 2.902, 3.646], [5.794, 0.066, 0.297], [8.012, 0.965, 7.175], [0.859, 4.4, 10.141], [7.507, 9.253, 10.997], [8.476, 0.894, 2.84], [6.108, 10.54, 3.398], [0.665, 1.546, 5.729], [3.674, 1.669, 5.293], [7.972, 7.714, 4.391], [10.448, 8.93, 6.787], [6.739, 10.991, 9.124], [2.19, 2.326, 2.57], [3.216, 0.358, 7.686], [7.417, 9.704, 6.858], [8.938, 5.492, 5.377], [3.387, 8.875, 7.94], [10.321, 2.118, 0.69], [3.454, 10.437, 9.977], [3.456, 10.437, 3.417], [2.336, 5.839, 7.856], [7.916, 6.647, 9.094], [0.952, 9.988, 5.309], [6.494, 5.531, 4.322], [9.066, 9.801, 3.488], [4.43, 1.619, 2.719], [6.258, 1.925, 4.47], [5.092, 3.267, 1.125], [5.199, 7.093, 0.282], [6.261, 4.731, 7.907], [3.405, 1.373, 0.39], [9.074, 4.54, 7.841], [0.388, 7.47, 1.572], [6.987, 5.029, 11.196], [9.608, 3.0, 5.985], [5.367, 7.117, 8.497], [8.936, 2.909, 9.844], [11.053, 6.586, 8.334], [10.669, 7.923, 4.271], [9.385, 10.449, 8.605], [1.091, 10.239, 8.507], [1.735, 9.712, 1.137], [9.789, 7.18, 10.844], [1.332, 8.048, 10.306], [6.091, 2.767, 9.972], [10.316, 5.153, 1.08], [0.002, 0.132, 2.814], [8.34, 0.537, 11.095], [4.394, 6.225, 2.912], [3.608, 5.158, 9.931], [5.062, 2.174, 7.478], [2.864, 7.294, 0.945], [9.101, 7.405, 2.116], [0.147, 4.929, 6.416], [4.737, 8.739, 2.135], [5.273, 10.975, 6.206], [7.623, 2.739, 0.881], [6.984, 6.882, 6.584]], "Si": [[4.35, 7.221, 1.639], [9.786, 4.567, 6.407], [4.727, 2.317, 4.172], [7.927, 10.759, 7.973], [2.711, 10.209, 8.54], [1.513, 8.215, 0.693], [4.817, 9.564, 3.593], [6.717, 6.274, 8.104], [4.851, 5.42, 4.293], [7.589, 6.356, 5.165], [8.904, 2.069, 0.011], [6.364, 3.593, 0.138], [7.121, 10.75, 10.725], [3.484, 2.567, 1.507], [9.254, 8.2, 3.555], [0.923, 6.175, 7.187], [0.239, 8.542, 5.569], [2.432, 4.064, 10.262], [4.349, 0.97, 6.645], [10.256, 6.748, 1.128], [10.563, 2.148, 4.998], [9.745, 0.061, 3.313]], "Y": [[0.388, 3.387, 1.707], [7.485, 2.907, 8.181], [7.313, 0.06, 5.124], [10.054, 5.047, 9.786], [1.786, 0.499, 3.959], [10.662, 8.57, 9.095], [7.37, 7.141, 11.152], [5.338, 8.71, 6.804], [4.044, 4.468, 7.671], [3.637, 10.555, 1.013], [10.998, 11.076, 6.956], [6.554, 1.205, 2.116], [3.461, 7.242, 9.683], [4.409, 1.341, 9.666]]}}, "run_times": ["melt and quench on the learned potential PET-MAD-S 1.6 (with VASP's single points, to correct its pressure), 6 runs (96 to 104 atoms): 5,417 to 8,078 s each on 4 vCPUs (AMD EPYC).", "r²SCAN+rVV10 relaxation in VASP, 6 runs (96 to 104 atoms): 307 to 616 s each on 16 vCPUs (AMD EPYC, Intel Xeon).", "r²SCAN response to a field in VASP, 4 runs (96 to 104 atoms): 1,522 to 2,484 s each on 16 vCPUs (AMD EPYC).", "r²SCAN+rVV10 force constants in VASP, 4 runs (96 to 104 atoms): 418 to 834 s each on 16 vCPUs (AMD EPYC, Intel Xeon).", "r²SCAN+rVV10 elastic constants in VASP, 5 runs (96 to 104 atoms): 689 to 1,669 s each on 16 vCPUs (AMD EPYC, Intel Xeon).", "HSE06 levels in VASP, 4 runs (96 to 104 atoms): 216 to 337 s each on 16 vCPUs (AMD EPYC, Intel Xeon).", "r²SCAN optical spectrum in VASP, 4 runs (96 to 104 atoms): 516 to 811 s each on 16 vCPUs (AMD EPYC, Intel Xeon).", "r²SCAN+rVV10 elastic constants in VASP, with no result: 712 s on 16 vCPUs (AMD EPYC)."]}